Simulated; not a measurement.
{"formula": "Bi2Ga4O9", "space_group": "Pbam", "property": "elastic stiffness", "method": {"name": "r²SCAN, from the stresses under strains of about 1% with the atoms relaxed, at 0 K", "program": "dft", "known_error": "In our tests of r²SCAN on semiconductors and insulators without moments, the bulk modulus was typically 6% from the measured one (167 crystals), and the shear modulus 4%, mostly too high (57)."}, "notes": ["The constants are the independent ones, in Voigt's notation, with x along a and y in the plane of a and b.", "The first three moduli are a polycrystal's, as Hill's means of Reuss's and Voigt's bounds, and they give the sound speeds and the Debye temperature. The hydrostatic bulk modulus is a single crystal's, in the limit of zero pressure. The minimum conductivity is Cahill's estimate of what vibrations alone would carry in the same solid fully disordered, at high temperature, and isn't the crystal's.", "An elastically stable crystal can still have unstable vibrations.", "The values leave out spin–orbit coupling.", "The remaining notes are on the crystal's structure and ground state.", "With spin–orbit coupling a gap in r²SCAN is usually too narrow, so it needn't be nearer the real one than the gap without."], "caution": "The crystal's structure or ground state is in some doubt; see the notes after the results.", "structure": {"cell": {"a": 7.965, "b": 8.309, "c": 5.906}, "sites": [["Bi", "4g", 0.1748, 0.3297, 0], ["Ga", "4e", 0, 0, 0.2582], ["Ga", "4h", 0.1493, 0.6632, 0.5], ["O", "2d", 0, 0.5, 0.5], ["O", "4g", 0.1473, 0.0685, 0], ["O", "4h", 0.1321, 0.0927, 0.5], ["O", "8i", 0.1301, 0.7929, 0.2433]], "relaxed_in": "r²SCAN", "starting_structure": "a measured one from the Crystallography Open Database"}, "values": {"bulk_modulus_GPa": 104, "shear_modulus_GPa": 57.4, "young_modulus_GPa": 145, "poisson_ratio": 0.27, "elastically_stable": true, "elastic_constants_GPa": {"C11": 144, "C12": 77.5, "C13": 60.4, "C22": 164, "C23": 70.2, "C33": 221, "C44": 68.4, "C55": 45.3, "C66": 77.3}, "density_g_per_cm3": 7.14, "hydrostatic_bulk_modulus_GPa": 103, "bulk_modulus_bounds_GPa": [103, 105], "shear_modulus_bounds_GPa": [55.1, 59.6], "universal_anisotropy_index": 0.43, "bulk_over_shear_modulus": 1.81, "young_moduli_along_x_y_z_GPa": [104, 115, 185], "linear_compressibilities_along_x_y_z_per_TPa": [4.29, 3.06, 2.38], "longitudinal_sound_speed_km_per_s": 5.03, "transverse_sound_speed_km_per_s": 2.83, "mean_sound_speed_km_per_s": 3.15, "debye_temperature_K": 399, "minimum_lattice_thermal_conductivity_W_per_m_K": 1.1}, "measured": ["The measured bulk modulus is 102 ± 8 GPa, by x-ray diffraction under pressure, on a powder (López-de-la-Torre et al., Journal of Solid State Chemistry, 2009).", "The measured elastic constants are C₁₁ = 143.4 GPa, C₁₂ = 74.2 GPa, C₁₃ = 62.2 GPa, C₃₃ = 224.5 GPa, C₄₄ = 68.4 GPa and C₆₆ = 76.6 GPa, at 295 K, by resonant ultrasound spectroscopy, on a single crystal (Krenzel et al., International Journal of Materials Research, 2012). In this crystal's measurements the axes have been renamed where needed, so that a, b and c should be those of about 7.93, 8.30 and 5.90 Å. The papers and the calculated cell may name them otherwise.", "Crystals usually soften as they warm, so a modulus that is measured at room temperature tends to lie below the true one at 0 K."], "ground_state": {"method": "r²SCAN", "program": "dft", "energy_above_hull_meV_per_atom": 0, "magnetic_order": "none"}, "notes_on_the_results": {"notes": ["The remaining notes are on the crystal's structure and ground state.", "The ground state's band edges weren't searched for again with spin–orbit coupling, so its gap with that may be too wide.", "Without spin–orbit coupling, a wide gap in r²SCAN of an oxide of Bi is typically within about 10% of the measured edge of absorption."]}, "run_times": {"this_property": ["r²SCAN relaxation in a fixed cell for the elastic constants, 7 runs (30 atoms, 48 k-points): from 16 s (3 steps) to 50 s (6 steps) on 16 vCPUs (AMD EPYC), summing to 4.2 min."]}}